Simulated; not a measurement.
{"formula": "Ca3MnO4", "space_group": "Pmmm", "property": "relaxed structure and formation energy", "method": {"name": "r²SCAN+U (U = 1.7 eV on Mn)", "program": "dft", "known_error": "On oxides and halides with a U in our tests, it missed measured formation enthalpies by 0.03 eV per atom and volumes by 1% on average. Its competing phases and elements may have used any of our builds. Put on one zero, their energies agreed within 0.13 meV per atom in nine of ten, but about one magnetic run in fifty ended in another state."}, "notes": ["A learned potential took the relaxation's first steps, and DFT finished it. No distortion of lower symmetry was looked for, except any that an order of spins or orbitals brings, so the crystal may be unstable against one.", "The hull is built from a list of measured and predicted phases of these elements, in the same method. Most of those were relaxed by a learned potential and then loosely by DFT, which in a few left the potential's cell as it was.", "The energies of the metals with a U, and of O₂, F₂ and Cl₂, each have a shift that is fitted to measured formation enthalpies.", "A label such as Ca1 counts that element's sites, in the structure's order.", "The formation energy is relative to fcc Ca, Mn's fitted energy and O₂'s fitted energy.", "Its gap is called direct or indirect in the zone of the magnetic cell, which is twice as large as the crystal's primitive cell and folds its bands.", "In our tests on oxides of divalent Mn or Ni, the gap in r²SCAN with a U was mostly too narrow, by up to 1.8 eV.", "r²SCAN+U can choose the wrong magnetic order, or give one to a crystal that really has none."], "structure": {"cell": {"a": 3.324, "b": 4.726, "c": 6.64}, "sites": [["Ca", "1a", 0, 0, 0], ["Ca", "2t", 0.5, 0.5, 0.2563], ["Mn", "1c", 0, 0, 0.5], ["O", "1e", 0, 0.5, 0], ["O", "1g", 0, 0.5, 0.5], ["O", "2s", 0.5, 0, 0.2617]], "relaxed_in": "r²SCAN+U (U = 1.7 eV on Mn)", "before_relaxation": {"source": "a calculated one from the Open Quantum Materials Database", "space_group": "Pmmm", "cell": {"a": 3.317, "b": 4.704, "c": 6.61}, "sites": [["Ca", "1a", 0, 0, 0], ["Ca", "2t", 0.5, 0.5, 0.2558], ["Mn", "1c", 0, 0, 0.5], ["O", "1e", 0, 0.5, 0], ["O", "1g", 0, 0.5, 0.5], ["O", "2s", 0.5, 0, 0.2606]]}}, "values": {"formation_energy_eV_per_atom": -2.941, "energy_above_hull_meV_per_atom": 21, "band_gap_eV": 3.44, "gap_is_direct": false, "least_direct_gap_eV": 3.46, "density_g_per_cm3": 3.81, "volume_Å3_per_atom": 13.04, "magnetic_order": "antiferromagnetic", "kind_of_order_is_decided_in_this_method": true, "net_moment_μB_per_formula_unit": 0.0, "dimensions_of_bonding": 3, "is_polar": false, "nearest_neighbours_Å": {"Mn–O": 2.29, "Ca–O": 2.32}, "neighbours": {"Ca1": "6 O (2 at 2.36 and 4 at 2.40 Å) [CaO₆ octahedron]", "Ca2": "6 O (2 at 2.32, 2 at 2.36 and 2 at 2.38 Å) [CaO₆ octahedron]", "Mn": "6 O (4 at 2.29 and 2 at 2.36 Å) [MnO₆ octahedron]", "O1": "6 Ca (2 at 2.36 and 4 at 2.38 Å)", "O2": "4 Ca at 2.32 Å and 2 Mn at 2.36 Å", "O3": "2 Mn at 2.29 Å and 4 Ca (2 at 2.36 and 2 at 2.40 Å)"}, "shortest_distances_of_other_pairs_Å": {"Ca–Ca": 3.24, "Ca–Mn": 3.31, "Mn–Mn": 3.32}, "lowest_mixture_of_other_formulas": [{"formula": "CaO", "space_group": "Fm-3m", "share_of_atoms": 0.75, "formation_energy_eV_per_atom": -3.293, "structure_is_from": "the Materials Project"}, {"formula": "MnO", "space_group": "Fm-3m", "share_of_atoms": 0.25, "formation_energy_eV_per_atom": -1.97, "structure_is_from": "the Materials Project"}], "energy_above_that_mixture_meV_per_atom": 21}, "notes_on_the_results": {"notes": ["Through its 6 O, Ca1 shares edges with 10 Ca and 2 Mn, and corners with 2 Ca (Ca–O–Ca 180°) and 4 Mn. Through its 6 O, Ca2 shares edges with 8 Ca and 4 Mn, and corners with 6 Ca (Ca–O–Ca 178 to 180°). Through its 6 O, Mn shares edges with 10 Ca and 2 Mn, and corners with 4 Ca and 2 Mn (Mn–O–Mn 180°).", "Another structure of this formula, one from the Materials Project in space group C2/m, lies 1 meV per atom below the crystal, which counts as a tie, and has nearly the same volume.", "Occupations of the d shells' natural orbitals, out of 1 for each spin, with U = 1.7 eV on Mn: Mn, majority 1.00 × 4, 0.99 and minority 0.09 × 2, 0.03 × 3."]}, "run_times": {"relaxation_and_ground_state": ["The learned potential PET-OMat, first guess at the structure, which DFT may not use (8 atoms): 10 s on 4 vCPUs (AMD EPYC).", "r²SCAN+U single point, 14 runs (spin-polarised): from 6 s (8 atoms, 96 k-points, light settings) to 30 s (32 atoms, 24 k-points, light settings) on 4 vCPUs (AMD EPYC), summing to 2.6 min.", "r²SCAN+U single point (16 atoms, 192 k-points, spin-polarised): 12 s on 16 vCPUs (AMD EPYC).", "r²SCAN+U relaxation (8 atoms, 96 k-points, spin-polarised, 5 steps): 15 s on 4 vCPUs (AMD EPYC).", "r²SCAN+U relaxation (16 atoms, 192 k-points, spin-polarised, 4 steps): 18 s on 16 vCPUs (AMD EPYC).", "r²SCAN+U single point with band energies, 3 runs (16 atoms, 192 k-points, spin-polarised): from 13 s (bands at 8 k-points) to 27 s (bands at 72 k-points) on 16 vCPUs (AMD EPYC), summing to 54 s.", "Together these used 34 vCPU-minutes."]}}